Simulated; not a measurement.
{"formula": "Ca2ScPuO6", "space_group": "P2_1/c", "property": "relaxed structure and formation energy", "method": {"name": "r²SCAN+U (U = 1 eV on Pu)", "program": "dft", "known_error": "On 18 oxides and halides of Np and Pu in our tests, each left out of the fit of its elements' energies, it missed measured formation enthalpies by 0.04 eV per atom on average, but, partly against estimated enthalpies, it put some halides 0.05 to 0.27 too low."}, "notes": ["A learned potential took the relaxation's first steps, and DFT finished it. No distortion of lower symmetry was looked for, except any that an order of spins or orbitals brings, so the crystal may be unstable against one.", "The values with spin–orbit coupling rest on a further run, with no atom moved and the spins started along c. All the others leave it out.", "The hull is built from a list of measured and predicted phases of these elements, in the same method. Most of those were relaxed by a learned potential and then loosely by DFT, which in a few left the potential's cell as it was.", "The energies of the metals with a U, and of O₂, F₂ and Cl₂, each have a shift that is fitted to measured formation enthalpies.", "The density takes Pu's mass number as 244.", "A label such as O1 counts that element's sites, in the structure's order.", "The formation energy is relative to fcc Ca, hcp Sc (ferromagnetic in r²SCAN, unlike the real metal; the moments lower that metal by about 40 meV per Sc atom), Pu's fitted energy and O₂'s fitted energy.", "Our list of phases has no other structure of this formula, so none was compared.", "The moments on plutonium are the spins alone, without the orbital moment, which opposes the spin and is usually as large or larger. The real moments on plutonium, and their order, may be quite different, or they may vanish.", "Plutonium has no stable isotope, so this crystal is radioactive.", "The formation energy isn't corrected for spin–orbit coupling.", "In our tests on NpO₂ and PuO₂, the gap in r²SCAN+U was 0.9 to 1.4 eV too narrow (against the measured gaps in McCleskey et al., J. Appl. Phys. 113, 013515, 2013).", "r²SCAN+U can choose the wrong magnetic order, or give one to a crystal that really has none."], "caution": "Some of these results are doubtful; see the notes after them.", "structure": {"cell": {"a": 5.611, "b": 5.811, "c": 9.806, "beta": 124.5}, "sites": [["Ca", "4e", 0.2335, 0.054, 0.7491], ["Sc", "2a", 0, 0, 0], ["Pu", "2d", 0.5, 0, 0.5], ["O", "4e", 0.1353, 0.2, 0.44], ["O", "4e", 0.24, 0.6987, 0.4385], ["O", "4e", 0.3622, 0.0476, 0.2482]], "relaxed_in": "r²SCAN+U (U = 1 eV on Pu)", "before_relaxation": {"source": "a calculated one from the Alexandria database", "space_group": "P2_1/c", "cell": {"a": 5.652, "b": 5.845, "c": 9.89, "beta": 124.61}, "sites": [["Ca", "4e", 0.2352, 0.0523, 0.7492], ["Sc", "2a", 0, 0, 0], ["Pu", "2d", 0.5, 0, 0.5], ["O", "4e", 0.1385, 0.1992, 0.4416], ["O", "4e", 0.2413, 0.6995, 0.4396], ["O", "4e", 0.3604, 0.0461, 0.2488]]}}, "values": {"formation_energy_eV_per_atom": -3.423, "energy_above_hull_meV_per_atom": 21, "band_gap_eV": 1.87, "gap_is_direct": true, "least_direct_gap_eV": 1.87, "density_g_per_cm3": 5.86, "volume_Å3_per_atom": 13.18, "magnetic_order": "ferromagnetic", "kind_of_order_is_decided_in_this_method": false, "net_moment_μB_per_formula_unit": 3.0, "band_gap_with_spin_orbit_eV": 1.88, "dimensions_of_bonding": 3, "is_polar": false, "nearest_neighbours_Å": {"Sc–O": 2.1, "Pu–O": 2.13, "Ca–O": 2.33}, "neighbours": {"Ca": "8 O at 2.33 to 2.93 Å [1 more O at 3.41 Å]", "Sc": "6 O (2 at 2.10, 2 at 2.11 and 2 at 2.13 Å) [ScO₆ octahedron]", "Pu": "6 O (2 at 2.13, 2 at 2.14 and 2 at 2.15 Å) [PuO₆ octahedron]", "O1": "1 Sc at 2.11 Å, 1 Pu at 2.13 Å and 3 Ca (1 at 2.36, 1 at 2.65 and 1 at 2.88 Å)", "O2": "1 Sc at 2.10 Å, 1 Pu at 2.14 Å and 3 Ca (1 at 2.35, 1 at 2.64 and 1 at 2.93 Å)", "O3": "1 Sc at 2.13 Å, 1 Pu at 2.15 Å and 2 Ca at 2.33 and 2.43 Å"}, "shortest_distances_of_other_pairs_Å": {"Ca–Sc": 3.28, "Ca–Pu": 3.29, "Ca–Ca": 3.92}, "lowest_mixture_of_other_formulas": [{"formula": "Ca2Pu2O7", "space_group": "P-1", "share_of_atoms": 0.55, "formation_energy_eV_per_atom": -3.259, "structure_is_by_analogy": true}, {"formula": "CaSc2O4", "space_group": "Pnma", "share_of_atoms": 0.35, "formation_energy_eV_per_atom": -3.776, "structure_is_from": "the Materials Project"}, {"formula": "CaO", "space_group": "Fm-3m", "share_of_atoms": 0.1, "formation_energy_eV_per_atom": -3.293, "structure_is_from": "the Materials Project"}], "energy_above_that_mixture_meV_per_atom": 21}, "notes_on_the_results": {"notes": ["Another state ties with parallel spins, which are shown by convention.", "The lowest orders that were compared lie within 1 meV per magnetic atom of each other, so in this method the crystal would order only below about 10 K, if at all, unless other pairs of spins couple more strongly.", "Through its 8 O, Ca shares faces with 1 Sc and 1 Pu, edges with 4 Ca, 2 Sc and 2 Pu, and corners with 6 Ca, 1 Sc and 1 Pu. Through its 6 O, Sc shares faces with 2 Ca, edges with 4 Ca, and corners with 2 Ca and 6 Pu. Through its 6 O, Pu shares faces with 2 Ca, edges with 4 Ca, and corners with 2 Ca and 6 Sc.", "The magnetic order is undecided, since the lowest states are too close to rank with confidence.", "The gap depends on the order: in r²SCAN+U and on the same k-points, another state, with opposed spins and no net moment, has a gap that is 0.14 eV wider.", "Occupations of the f shells' natural orbitals, out of 1 for each spin, with U = 1 eV on Pu: Pu, majority 0.99 × 3, 0.31 × 2, 0.30, 0.01 and minority 0.21 × 3, 0.08, 0.07 × 2, 0.00. These 5f orbitals are found without spin–orbit coupling, which would mix them, so the real states are combinations of them.", "The electrons with a U may settle in several states, and this is the lowest that a search found in this cell.", "The band gap is direct, at the zone-boundary point k = (0.5, 0, 0). Both edges of the gap belong to the majority spin. Here k is in the reciprocal axes of the conventional cell."]}, "run_times": {"relaxation_and_ground_state": ["The learned potential PET-OMat, first guess at the structure, which DFT may not use (20 atoms): 9 s on 4 vCPUs (Intel Xeon).", "r²SCAN+U single point, 9 runs (20 atoms): from 31 s (24 k-points, light settings) to 2.9 min (36 k-points, spin-polarised) on 4 vCPUs (Intel Xeon), summing to 9.3 min.", "r²SCAN+U single point, 10 runs (spin-polarised): from 19 s (40 atoms, 12 k-points, light settings) to 3.5 min (40 atoms, 80 k-points) on 16 vCPUs (Intel Xeon), summing to 11 min.", "r²SCAN+U search for the lowest filling of the orbitals, 2 runs (20 atoms, 12 k-points, spin-polarised, light settings): 35 s to 6.1 min each on 4 vCPUs (Intel Xeon).", "r²SCAN+U relaxation (20 atoms, 36 k-points, spin-polarised, 7 steps): 2.8 min on 16 vCPUs (Intel Xeon).", "r²SCAN+U single point with band energies, 4 runs (20 atoms, spin-polarised): from 40 s (24 k-points, bands at 15 k-points) to 2.0 min (160 k-points, bands at 96 k-points) on 16 vCPUs (Intel Xeon), summing to 6.2 min.", "r²SCAN+U+SOC single point with band energies (20 atoms, 24 k-points, bands at 15 k-points): 2.4 min on 16 vCPUs (Intel Xeon).", "Together these used 7.1 vCPU-hours."]}}